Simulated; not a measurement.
{"formula": "NiPdGe", "space_group": "P4/nmm", "property": "surface energy and work function", "of": {"face": "(1 0 0)", "termination": "half a plane of NiPdGe, with NiPdGe at 1.80 Å beneath it as cut"}, "method": {"name": "r²SCAN on a slab", "program": "dft", "known_error": "In our r²SCAN tests, work functions were 0.2 eV too low on average and up to 0.7 (37 faces of 16 crystals), and five elements' mean surface energies within 21% of measurement; compounds' are untested."}, "notes": ["The slab has no spin, so any moment that Ni would take up at the face is left out.", "The surface stress is rough: in our test on one face of a metal, it went from 0.8 to 1.9 N/m with the mesh and the thickness.", "The cut leaves half of one plane on each side, and a face that ends in a whole plane can have very different values.", "The slab is bare and stoichiometric. A learned potential (PET-OMat) chose its cut and starting positions, from which r²SCAN relaxed it. A reconstruction may have been missed, and no other thickness was tried."], "caution": "The crystal's structure or ground state is in some doubt; see the notes after the results.", "values": {"surface_energy_J_per_m2": 1.7, "work_function_eV": 4.63, "tensile_surface_stress_averaged_over_directions_N_per_m": 0.3, "outer_atoms_move_out_from_slab_middle_A": {"Ni": -0.17, "Pd": -0.43, "Ge": -0.05}}, "structure": {"origin_choice": 2, "cell": {"a": 3.609, "c": 6.214}, "sites": [["Ni", "2a", 0.75, 0.25, 0], ["Pd", "2c", 0.25, 0.25, 0.3604], ["Ge", "2c", 0.25, 0.25, 0.7561]], "relaxed_in": "r²SCAN", "starting_structure": "a calculated one from the Materials Project", "slab": {"atoms": 48, "thickness_A": 14.4, "surface_cell": {"a": 3.61, "b": 12.43, "gamma": 90.0}}}, "ground_state": {"method": "r²SCAN", "program": "dft", "energy_above_hull_meV_per_atom": 0, "magnetic_order": "none"}, "notes_on_the_results": {"notes": ["The cut breaks 17.8 Ni–Pd (2.88 Å), 17.8 Pd–Ge (2.65 Å), 8.9 Ni–Ge (2.36 Å), 8.9 Ni–Ni (2.55 Å) and 8.9 Pd–Pd (3.09 Å) bonds per nm², for the two new faces together.", "Another cut of this face gives 1.65 J/m².", "The remaining notes are on the crystal's structure and ground state.", "Learned potentials relaxed some other structures of this formula and put them higher, and DFT didn't calculate them, so one may still be lower."]}, "run_times": {"this_property": ["The learned potential PET-OMat, first guess at the structure, which DFT may not use (6 atoms): 14 s on 4 vCPUs (AMD EPYC).", "The learned potential PET-OMat, screening and relaxations of candidate slabs, 3 runs (at most 112 atoms): from 32 s (1 face) to 2.9 min (12 faces) on 16 vCPUs, summing to 4.2 min.", "r²SCAN relaxation in a fixed cell, 4 runs (cell with vacuum): from 13 s (12 atoms, 100 k-points, 4 steps) to 2.1 min (48 atoms, 30 k-points, 5 steps) on 16 vCPUs (AMD EPYC), summing to 3.5 min.", "r²SCAN single point, 4 runs: from 14 s (6 atoms, 2,475 k-points) to 42 s (6 atoms, 2,520 k-points) on 4 vCPUs (AMD EPYC), summing to 1.7 min.", "r²SCAN single point, 4 runs: from 17 s (12 atoms, 1,350 k-points) to 2.3 min (48 atoms, 75 k-points, cell with vacuum) on 16 vCPUs (AMD EPYC), summing to 4.1 min.", "Together these used 3.3 vCPU-hours.", "These runs were for 4 cuts of its faces together."]}}